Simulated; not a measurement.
{"series": "on α-cristobalite SiO₂(101) with 4.9 single silanols per nm²: first SiMe₂(NMe₂)₂ binds at O–H and loses NMe₂ as HNMe₂; and in this step the radical R takes a hydrogen from the grafted group's NMe₂", "what_changes": "the radical R", "about": "These values are gathered from the members' own records, and the series may have further members that aren't given here. A pair of members is compared in the methods that have both. The methods disagree on it if two put it in opposite orders, each by more than any stated margin, and it's otherwise too close to tell if one is within that margin. Signs are counted likewise. A percentage is null where the mean size is within the margin. Agreement between methods doesn't show that they're right.", "quantities": [{"quantity": "the barrier from the lowest earlier minimum on the surface to the saddle, in eV", "methods_and_checks": [{"for": ["H", "NH₂", "OH"], "about": "Plane-wave PAW DFT on slabs in the DFT code, with no zero-point terms. A learned potential proposed the structures, r²SCAN+rVV10 converged them, and any other method is a single point on those. This sort of step hasn't been checked against measurements. Where 17 of our saddles' energies from the gas were set against experiments, mostly for small molecules on silicon and metals, r²SCAN+rVV10 was off by 0.38 eV on average (70% of their mean size), and too low in 16. On the same structures the error was 0.30 eV (55%) in rev-vdW-DF2, 0.28 eV (51%) in RPBE. RPBE has no dispersion term, so can put a state that dispersion binds, as it does a large adsorbed molecule, far too high. The methods' agreement is therefore also counted without it. A value “on a cluster” is a hybrid's on the slab, corrected to the named method on a cluster that is cut from it, and so isn't independent of that hybrid's."}, {"for": ["O"], "about": "Plane-wave PAW DFT on slabs in the DFT code, with no zero-point terms. A learned potential proposed the structures, r²SCAN+rVV10 converged them, and any other method is a single point on those. This sort of step hasn't been checked against measurements. Where 17 of our saddles' energies from the gas were set against experiments, mostly for small molecules on silicon and metals, r²SCAN+rVV10 was off by 0.38 eV on average (70% of their mean size), and too low in 16. On the same structures the error was 0.30 eV (55%) in rev-vdW-DF2, 0.28 eV (51%) in RPBE. RPBE has no dispersion term, so can put a state that dispersion binds, as it does a large adsorbed molecule, far too high. The methods' agreement is therefore also counted without it."}], "members": [{"member": "H", "note": "Its radical was aimed by rule, with no wider search.", "r²SCAN+rVV10": 0.06, "rev-vdW-DF2": -0.01, "RPBE": -0.01}, {"member": "NH₂", "note": "Its own record lists a doubt. Its radical was aimed by rule, with no wider search. It takes a hydrogen bond from an OH neither at the path's start nor at its top saddle.", "r²SCAN+rVV10": 0.09, "CCSD(T) on a cluster": 0.35, "HSE06-D3(BJ)": 0.14, "rev-vdW-DF2": -0.03, "RPBE": 0.04, "ωB97M-V": 0.3}, {"member": "O", "note": "No path was found."}, {"member": "OH", "note": "A path with no barrier was found."}]}, {"quantity": "the largest rise on the whole way from the reactants to the products, any desorption included, in eV", "methods_and_checks": [{"for": ["H", "NH₂", "OH"], "about": "Plane-wave PAW DFT on slabs in the DFT code, with no zero-point terms. A learned potential proposed the structures, r²SCAN+rVV10 converged them, and any other method is a single point on those. This sort of step hasn't been checked against measurements. Where 17 of our saddles' energies from the gas were set against experiments, mostly for small molecules on silicon and metals, r²SCAN+rVV10 was off by 0.38 eV on average (70% of their mean size), and too low in 16. On the same structures the error was 0.30 eV (55%) in rev-vdW-DF2, 0.28 eV (51%) in RPBE. RPBE has no dispersion term, so can put a state that dispersion binds, as it does a large adsorbed molecule, far too high. The methods' agreement is therefore also counted without it. A value “on a cluster” is a hybrid's on the slab, corrected to the named method on a cluster that is cut from it, and so isn't independent of that hybrid's."}, {"for": ["O"], "about": "Plane-wave PAW DFT on slabs in the DFT code, with no zero-point terms. A learned potential proposed the structures, r²SCAN+rVV10 converged them, and any other method is a single point on those. This sort of step hasn't been checked against measurements. Where 17 of our saddles' energies from the gas were set against experiments, mostly for small molecules on silicon and metals, r²SCAN+rVV10 was off by 0.38 eV on average (70% of their mean size), and too low in 16. On the same structures the error was 0.30 eV (55%) in rev-vdW-DF2, 0.28 eV (51%) in RPBE. RPBE has no dispersion term, so can put a state that dispersion binds, as it does a large adsorbed molecule, far too high. The methods' agreement is therefore also counted without it."}], "members": [{"member": "H", "note": "Its radical was aimed by rule, with no wider search.", "r²SCAN+rVV10": 0.06, "CCSD(T) on a cluster": 0.36, "HSE06-D3(BJ)": 0.17, "rev-vdW-DF2": 0.04, "RPBE": 0.08, "ωB97M-V": 0.32}, {"member": "NH₂", "note": "Its own record lists a doubt. Its radical was aimed by rule, with no wider search. It takes a hydrogen bond from an OH neither at the path's start nor at its top saddle.", "r²SCAN+rVV10": 0.16, "CCSD(T) on a cluster": 0.35, "HSE06-D3(BJ)": 0.17, "rev-vdW-DF2": 0.17, "RPBE": 0.06, "ωB97M-V": 0.3}, {"member": "O", "note": "No path was found."}, {"member": "OH", "note": "No saddle was found. Its radical was aimed by rule, with no wider search.", "r²SCAN+rVV10": 0.26, "CCSD(T) on a cluster": 0.21, "HSE06-D3(BJ)": 0.24, "rev-vdW-DF2": 0.26, "RPBE": 0.13, "ωB97M-V": 0.23}], "agreement": {"margin": 0.03, "all methods but CCSD(T) on a cluster and RPBE": {"on_each_member's_sign": {"agree": 3, "disagree": 0}, "on_each_pair's_order": {"agree": 0, "disagree": 2, "too_close_to_tell": 1}}, "all methods": {"on_each_member's_sign": {"agree": 3, "disagree": 0}, "on_each_pair's_order": {"agree": 0, "disagree": 2, "too_close_to_tell": 1}}, "HSE06-D3(BJ) against r²SCAN+rVV10": {"on_each_member's_sign": {"agree": 3, "disagree": 0}, "on_each_pair's_order": {"agree": 2, "disagree": 0, "too_close_to_tell": 1}, "mean_difference": 0.0333, "mean_absolute_difference_as_percent_of_the_mean_size": 29.2, "mean_absolute_difference_in_changes_between_members_as_percent_of_their_mean_size": 65.0}, "rev-vdW-DF2 against r²SCAN+rVV10": {"on_each_member's_sign": {"agree": 3, "disagree": 0}, "on_each_pair's_order": {"agree": 3, "disagree": 0}, "mean_difference": -0.00333, "mean_absolute_difference_as_percent_of_the_mean_size": 6.3, "mean_absolute_difference_in_changes_between_members_as_percent_of_their_mean_size": 15.0}, "ωB97M-V against r²SCAN+rVV10": {"on_each_member's_sign": {"agree": 3, "disagree": 0}, "on_each_pair's_order": {"agree": 0, "disagree": 2, "too_close_to_tell": 1}, "mean_difference": 0.123, "mean_absolute_difference_as_percent_of_the_mean_size": 89.6, "mean_absolute_difference_in_changes_between_members_as_percent_of_their_mean_size": 145.0}, "CCSD(T) on a cluster against r²SCAN+rVV10": {"on_each_member's_sign": {"agree": 3, "disagree": 0}, "on_each_pair's_order": {"agree": 0, "disagree": 2, "too_close_to_tell": 1}, "mean_difference": 0.147, "mean_absolute_difference_as_percent_of_the_mean_size": 112.5, "mean_absolute_difference_in_changes_between_members_as_percent_of_their_mean_size": 175.0}, "RPBE against r²SCAN+rVV10": {"on_each_member's_sign": {"agree": 3, "disagree": 0}, "on_each_pair's_order": {"agree": 2, "disagree": 0, "too_close_to_tell": 1}, "mean_difference": -0.07, "mean_absolute_difference_as_percent_of_the_mean_size": 52.1, "mean_absolute_difference_in_changes_between_members_as_percent_of_their_mean_size": 75.0}}}, {"quantity": "the saddle's energy from the gas, in eV", "methods_and_checks": [{"for": ["H", "NH₂", "OH"], "about": "Plane-wave PAW DFT on slabs in the DFT code, with no zero-point terms. A learned potential proposed the structures, r²SCAN+rVV10 converged them, and any other method is a single point on those. This sort of step hasn't been checked against measurements. Where 17 of our saddles' energies from the gas were set against experiments, mostly for small molecules on silicon and metals, r²SCAN+rVV10 was off by 0.38 eV on average (70% of their mean size), and too low in 16. On the same structures the error was 0.30 eV (55%) in rev-vdW-DF2, 0.28 eV (51%) in RPBE. RPBE has no dispersion term, so can put a state that dispersion binds, as it does a large adsorbed molecule, far too high. The methods' agreement is therefore also counted without it. A value “on a cluster” is a hybrid's on the slab, corrected to the named method on a cluster that is cut from it, and so isn't independent of that hybrid's."}, {"for": ["O"], "about": "Plane-wave PAW DFT on slabs in the DFT code, with no zero-point terms. A learned potential proposed the structures, r²SCAN+rVV10 converged them, and any other method is a single point on those. This sort of step hasn't been checked against measurements. Where 17 of our saddles' energies from the gas were set against experiments, mostly for small molecules on silicon and metals, r²SCAN+rVV10 was off by 0.38 eV on average (70% of their mean size), and too low in 16. On the same structures the error was 0.30 eV (55%) in rev-vdW-DF2, 0.28 eV (51%) in RPBE. RPBE has no dispersion term, so can put a state that dispersion binds, as it does a large adsorbed molecule, far too high. The methods' agreement is therefore also counted without it."}], "members": [{"member": "H", "note": "Its radical was aimed by rule, with no wider search.", "r²SCAN+rVV10": 0.01, "CCSD(T) on a cluster": 0.36, "HSE06-D3(BJ)": 0.17, "rev-vdW-DF2": -0.07, "RPBE": 0.07, "ωB97M-V": 0.32}, {"member": "NH₂", "note": "Its own record lists a doubt. Its radical was aimed by rule, with no wider search. It takes a hydrogen bond from an OH neither at the path's start nor at its top saddle.", "r²SCAN+rVV10": -0.03, "CCSD(T) on a cluster": 0.29, "HSE06-D3(BJ)": 0.04, "RPBE": 0.0, "ωB97M-V": 0.23}, {"member": "O", "note": "No path was found."}, {"member": "OH", "note": "A path with no barrier was found."}]}, {"quantity": "the adsorption energy, in eV", "methods_and_checks": ["Plane-wave PAW DFT on slabs in the DFT code, with no zero-point terms. A learned potential proposed the structures, r²SCAN+rVV10 converged them, and any other method is a single point on those. This sort of step hasn't been checked against measurements. Where 17 of our saddles' energies from the gas were set against experiments, mostly for small molecules on silicon and metals, r²SCAN+rVV10 was off by 0.38 eV on average (70% of their mean size), and too low in 16. On the same structures the error was 0.30 eV (55%) in rev-vdW-DF2, 0.28 eV (51%) in RPBE. RPBE has no dispersion term, so can put a state that dispersion binds, as it does a large adsorbed molecule, far too high. The methods' agreement is therefore also counted without it. A value “on a cluster” is a hybrid's on the slab, corrected to the named method on a cluster that is cut from it, and so isn't independent of that hybrid's."], "members": [{"member": "H", "note": "Its radical was aimed by rule, with no wider search.", "r²SCAN+rVV10": -0.05, "CCSD(T) on a cluster": 0.09, "HSE06-D3(BJ)": 0.04, "rev-vdW-DF2": -0.07, "RPBE": 0.08, "ωB97M-V": 0.13}, {"member": "NH₂", "note": "Its own record lists a doubt. Its radical was aimed by rule, with no wider search. It takes a hydrogen bond from an OH neither at the path's start nor at its top saddle.", "CCSD(T) on a cluster": -0.06, "HSE06-D3(BJ)": -0.1, "rev-vdW-DF2": -0.16, "RPBE": -0.04, "ωB97M-V": -0.08}]}, {"quantity": "the reaction energy, in eV", "methods_and_checks": [{"for": ["H", "NH₂", "OH"], "about": "Plane-wave PAW DFT on slabs in the DFT code, with no zero-point terms. A learned potential proposed the structures, r²SCAN+rVV10 converged them, and any other method is a single point on those. This sort of step hasn't been checked against measurements. Where 17 of our saddles' energies from the gas were set against experiments, mostly for small molecules on silicon and metals, r²SCAN+rVV10 was off by 0.38 eV on average (70% of their mean size), and too low in 16. On the same structures the error was 0.30 eV (55%) in rev-vdW-DF2, 0.28 eV (51%) in RPBE. RPBE has no dispersion term, so can put a state that dispersion binds, as it does a large adsorbed molecule, far too high. The methods' agreement is therefore also counted without it. A value “on a cluster” is a hybrid's on the slab, corrected to the named method on a cluster that is cut from it, and so isn't independent of that hybrid's."}, {"for": ["O"], "about": "Plane-wave PAW DFT on slabs in the DFT code, with no zero-point terms. A learned potential proposed the structures, r²SCAN+rVV10 converged them, and any other method is a single point on those. This sort of step hasn't been checked against measurements. Where 17 of our saddles' energies from the gas were set against experiments, mostly for small molecules on silicon and metals, r²SCAN+rVV10 was off by 0.38 eV on average (70% of their mean size), and too low in 16. On the same structures the error was 0.30 eV (55%) in rev-vdW-DF2, 0.28 eV (51%) in RPBE. RPBE has no dispersion term, so can put a state that dispersion binds, as it does a large adsorbed molecule, far too high. The methods' agreement is therefore also counted without it."}], "members": [{"member": "H", "note": "Its radical was aimed by rule, with no wider search.", "r²SCAN+rVV10": -0.46, "CCSD(T) on a cluster": -0.34, "HSE06-D3(BJ)": -0.29, "rev-vdW-DF2": -0.51, "RPBE": -0.51, "ωB97M-V": -0.35}, {"member": "NH₂", "note": "Its own record lists a doubt. Its radical was aimed by rule, with no wider search. It takes a hydrogen bond from an OH neither at the path's start nor at its top saddle.", "r²SCAN+rVV10": -0.6, "CCSD(T) on a cluster": -0.56, "HSE06-D3(BJ)": -0.62, "rev-vdW-DF2": -0.68, "RPBE": -0.69, "ωB97M-V": -0.63}, {"member": "O", "r²SCAN+rVV10": -0.53, "HSE06-D3(BJ)": -0.42, "rev-vdW-DF2": -0.57, "RPBE": -0.66, "ωB97M-V": -0.36}, {"member": "OH", "note": "Its radical was aimed by rule, with no wider search.", "r²SCAN+rVV10": -1.06, "CCSD(T) on a cluster": -1.02, "HSE06-D3(BJ)": -1.03, "rev-vdW-DF2": -1.17, "RPBE": -1.15, "ωB97M-V": -1.03}], "agreement": {"margin": 0.03, "all methods but CCSD(T) on a cluster and RPBE": {"on_each_member's_sign": {"agree": 4, "disagree": 0}, "on_each_pair's_order": {"agree": 5, "disagree": 0, "too_close_to_tell": 1}}, "all methods": {"on_each_member's_sign": {"agree": 4, "disagree": 0}, "on_each_pair's_order": {"agree": 4, "disagree": 0, "too_close_to_tell": 2}}, "HSE06-D3(BJ) against r²SCAN+rVV10": {"on_each_member's_sign": {"agree": 4, "disagree": 0}, "on_each_pair's_order": {"agree": 6, "disagree": 0}, "mean_difference": 0.0725, "mean_absolute_difference_as_percent_of_the_mean_size": 12.5, "mean_absolute_difference_in_changes_between_members_as_percent_of_their_mean_size": 34.8}, "rev-vdW-DF2 against r²SCAN+rVV10": {"on_each_member's_sign": {"agree": 4, "disagree": 0}, "on_each_pair's_order": {"agree": 6, "disagree": 0}, "mean_difference": -0.07, "mean_absolute_difference_as_percent_of_the_mean_size": 10.6, "mean_absolute_difference_in_changes_between_members_as_percent_of_their_mean_size": 12.8}, "ωB97M-V against r²SCAN+rVV10": {"on_each_member's_sign": {"agree": 4, "disagree": 0}, "on_each_pair's_order": {"agree": 5, "disagree": 0, "too_close_to_tell": 1}, "mean_difference": 0.07, "mean_absolute_difference_as_percent_of_the_mean_size": 12.8, "mean_absolute_difference_in_changes_between_members_as_percent_of_their_mean_size": 36.4}, "RPBE against r²SCAN+rVV10": {"on_each_member's_sign": {"agree": 4, "disagree": 0}, "on_each_pair's_order": {"agree": 5, "disagree": 0, "too_close_to_tell": 1}, "mean_difference": -0.09, "mean_absolute_difference_as_percent_of_the_mean_size": 13.6, "mean_absolute_difference_in_changes_between_members_as_percent_of_their_mean_size": 12.8}, "CCSD(T) on a cluster against r²SCAN+rVV10": {"on_each_member's_sign": {"agree": 3, "disagree": 0}, "on_each_pair's_order": {"agree": 3, "disagree": 0}, "mean_difference": 0.0667, "mean_absolute_difference_as_percent_of_the_mean_size": 9.4, "mean_absolute_difference_in_changes_between_members_as_percent_of_their_mean_size": 13.3}}}]}